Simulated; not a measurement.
{"formula": "C24H28N4O4", "space_group": "P-1", "property": "orbital make-up of the electronic states", "method": {"name": "r²SCAN+rVV10, with Löwdin's projections of the states", "program": "our DFT code", "known_error": "In our tests on 61 crystals, our DFT code and VASP agreed within 0.05 eV on a centre and 1 point on a share nine times in ten, but another choice of orbitals often changes a share by 10 to 60% of itself, and typically moves a centre by 0.1 eV, or by 0.3 for an early metal's d and 0.7 for a metal's p."}, "notes": ["Our DFT code projects the states on free atoms' orbitals, made orthogonal by Löwdin's method, and our own script averages over energy, so counts and shares are approximate.", "A shell's centre is the mean energy of the middle 80% of its filled states, over all its element's atoms, and its marks are the means around their 10% and 90% points. Its count includes its share of the bonds, so a formally empty shell has one too.", "What a shell has below the lowest energy that is counted, as in the 2s bands of N, O and F, is left out, so its count can be short.", "Energies are from the valence-band top, and states are counted down to −12 eV. A shell may have gaps between its marks, so its centre is a mean and needn't be a level. Weight in a distant band can pull a mark far out, and the centre too.", "The shares of the highest filled and the lowest empty state are means over any states that are degenerate with them. Those within 0.3 eV can differ, since a flatter band nearby can outweigh that state.", "The rest of the states lies in shells that aren't named, such as most elements' outer s, or in no orbital, as between the atoms.", "The remaining notes are on the crystal's structure and ground state.", "In a crystal of molecules, the gap in r²SCAN+rVV10 was typically 35 to 45% narrower than by G₀W₀ in our tests."], "caution": "The crystal's structure or ground state is in some doubt; see the notes after the results.", "structure": {"cell": {"a": 6.068, "b": 9.329, "c": 9.497, "alpha": 86.59, "beta": 72.22, "gamma": 86.2}, "sites": [["C", "2i", 0.0161, 0.4715, 0.1921], ["C", "2i", 0.0428, 0.7724, 0.5403], ["C", "2i", 0.0659, 0.793, 0.3826], ["C", "2i", 0.06, 0.3105, 0.2144], ["C", "2i", 0.094, 0.1367, 0.8171], ["C", "2i", 0.1226, 0.1589, 0.6667], ["C", "2i", 0.1214, 0.8366, 0.0796], ["C", "2i", 0.1742, 0.2668, 0.3363], ["C", "2i", 0.2815, 0.7644, 0.2776], ["C", "2i", 0.3085, 0.7861, 0.1277], ["C", "2i", 0.3045, 0.3853, 0.3755], ["C", "2i", 0.3317, 0.1315, 0.2876], ["H", "2i", 0.115, 0.4829, 0.7133], ["H", "2i", 0.1428, 0.853, 0.9623], ["H", "2i", 0.1594, 0.266, 0.1087], ["H", "2i", 0.1779, 0.5257, 0.1676], ["H", "2i", 0.1893, 0.478, 0.4192], ["H", "2i", 0.2415, 0.0983, 0.8531], ["H", "2i", 0.2392, 0.0536, 0.2491], ["H", "2i", 0.2915, 0.1365, 0.5885], ["H", "2i", 0.3868, 0.3447, 0.4582], ["H", "2i", 0.3924, 0.0806, 0.3761], ["H", "2i", 0.4266, 0.7223, 0.3141], ["H", "2i", 0.4419, 0.4214, 0.2782], ["H", "2i", 0.475, 0.7591, 0.0487], ["H", "2i", 0.4843, 0.1616, 0.1975], ["O", "2i", 0.1589, 0.7586, 0.7382], ["O", "2i", 0.2862, 0.4606, 0.916], ["N", "2i", 0.0752, 0.4962, 0.9337], ["N", "2i", 0.2185, 0.7888, 0.5852]], "relaxed_in": "r²SCAN+rVV10", "starting_structure": "a measured one from the Crystallography Open Database"}, "values": {"filled_shells": {"C 2p": {"electrons_per_atom": 2.8, "centre_eV": -5.18, "lower_mark_eV": -9.6, "upper_mark_eV": -1.8}, "H 1s": {"electrons_per_atom": 0.7, "centre_eV": -5.53, "lower_mark_eV": -9.5, "upper_mark_eV": -3.3}, "O 2p": {"electrons_per_atom": 4.3, "centre_eV": -3.95, "lower_mark_eV": -8.5, "upper_mark_eV": -0.5}, "N 2p": {"electrons_per_atom": 2.6, "centre_eV": -5.16, "lower_mark_eV": -9.2, "upper_mark_eV": -1.2}}, "shares_within_0.3_eV_of_the_valence_band_top_percent": {"O 2p": 68, "N 2p": 20, "C 2p": 9, "H 1s": 2, "the rest": 2}, "shares_within_0.3_eV_of_the_conduction_band_bottom_percent": {"N 2p": 38, "C 2p": 37, "O 2p": 18, "H 1s": 2, "the rest": 5}, "shares_of_the_highest_filled_state_percent": {"O 2p": 65, "N 2p": 20, "C 2p": 11, "H 1s": 2, "the rest": 2}, "shares_of_the_lowest_empty_state_percent": {"N 2p": 48, "O 2p": 25, "C 2p": 20, "H 1s": 2, "the rest": 4}}, "ground_state": {"method": "r²SCAN+rVV10", "program": "our DFT code", "energy_above_hull_meV_per_atom": 297, "magnetic_order": "none"}, "notes_on_the_results": {"notes": ["The remaining notes are on the crystal's structure and ground state.", "Its volume ends 8% smaller than in the measured structure from which it began. The calculation leaves out thermal and zero-point expansion.", "Another structure of this formula, a measured one (COD 2231669) in space group C2/c, made of separate C₆H₇ON molecules, lies 154 meV per atom below the crystal."]}, "run_times": {"this_property": ["Our DFT code, r²SCAN+rVV10 single point with density of states (60 atoms, 45 k-points, 360-point k-mesh for the density of states): 94 s on 16 vCPUs (AMD EPYC)."]}}